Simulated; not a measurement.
{"formula": "C10H11CdNO8", "space_group": "P-1", "property": "orbital make-up of the electronic states", "method": {"name": "r²SCAN+rVV10, with Löwdin's projections of the states", "program": "our DFT code", "known_error": "In our tests on 61 crystals, our DFT code and VASP agreed within 0.05 eV on a centre and 1 point on a share nine times in ten, but another choice of orbitals often changes a share by 10 to 60% of itself, and typically moves a centre by 0.1 eV, or by 0.3 for an early metal's d and 0.7 for a metal's p."}, "notes": ["Our DFT code projects the states on free atoms' orbitals, made orthogonal by Löwdin's method, and our own script averages over energy, so counts and shares are approximate.", "A shell's centre is the mean energy of the middle 80% of its filled states, over all its element's atoms, and its marks are the means around their 10% and 90% points. Its count includes its share of the bonds, so a formally empty shell has one too.", "What a shell has below the lowest energy that is counted, as in the 2s bands of N, O and F, is left out, so its count can be short.", "In our tests against measurement (in arXiv:1505.05245 and arXiv:2007.11150), r²SCAN put the d states of Zn and Cd 1.6 to 3.2 eV too high.", "Energies are from the valence-band top, and states are counted down to −12 eV, or −17 for Cd 4d. A shell may have gaps between its marks, so its centre is a mean and needn't be a level. Weight in a distant band can pull a mark far out, and the centre too.", "The shares of the highest filled and the lowest empty state are means over any states that are degenerate with them. Those within 0.3 eV can differ, since a flatter band nearby can outweigh that state.", "The rest of the states lies in shells that aren't named, such as most elements' outer s, or in no orbital, as between the atoms. Most metals' empty p shells aren't projected on, so their neighbours' counts and shares take in part of that weight.", "The remaining notes are on the crystal's structure and ground state.", "The gap in r²SCAN+rVV10 is typically 20 to 30% too narrow, by our tests."], "structure": {"cell": {"a": 7.086, "b": 8.455, "c": 10.92, "alpha": 102.13, "beta": 96.01, "gamma": 114.18}, "sites": [["N", "2i", 0.1026, 0.425, 0.1721], ["H", "2i", 0.0338, 0.6665, 0.8922], ["H", "2i", -0.003, 0.6194, 0.1428], ["H", "2i", 0.0334, 0.0713, 0.8566], ["H", "2i", 0.0758, 0.2779, 0.619], ["H", "2i", 0.1891, 0.8612, 0.7831], ["H", "2i", 0.2319, 0.7063, 0.2581], ["H", "2i", 0.2458, 0.1592, 0.8076], ["H", "2i", 0.2556, 0.973, 0.1048], ["H", "2i", 0.3182, 0.1276, 0.2367], ["H", "2i", 0.3684, 0.6359, 0.3979], ["H", "2i", 0.371, 0.1025, 0.4513], ["Cd", "2i", 0.36, 0.3279, 0.0819], ["C", "2i", 0.0666, 0.7702, 0.6989], ["C", "2i", 0.0726, 0.8118, 0.5821], ["C", "2i", 0.0784, 0.3081, 0.5276], ["C", "2i", 0.092, 0.3907, 0.2932], ["C", "2i", 0.1446, 0.6082, 0.1653], ["C", "2i", 0.2346, 0.47, 0.5197], ["C", "2i", 0.2444, 0.9827, 0.5756], ["C", "2i", 0.2426, 0.5111, 0.403], ["C", "2i", 0.2805, 0.6701, 0.07], ["C", "2i", 0.3931, 0.6006, 0.6381], ["O", "2i", 0.1721, 0.1769, 0.8765], ["O", "2i", 0.2241, 0.0729, 0.1481], ["O", "2i", 0.2665, 0.9833, 0.457], ["O", "2i", 0.2863, 0.8013, 0.032], ["O", "2i", 0.3549, 0.1105, 0.6696], ["O", "2i", 0.383, 0.584, 0.032], ["O", "2i", 0.3904, 0.5483, 0.738], ["O", "2i", 0.481, 0.2446, 0.3679]], "relaxed_in": "r²SCAN+rVV10", "starting_structure": "a measured one from the Crystallography Open Database"}, "values": {"filled_shells": {"N 2p": {"electrons_per_atom": 3.7, "centre_eV": -5.29, "lower_mark_eV": -9.2, "upper_mark_eV": -0.5}, "H 1s": {"electrons_per_atom": 0.5, "centre_eV": -6.53, "lower_mark_eV": -9.9, "upper_mark_eV": -3.5}, "Cd 4d": {"electrons_per_atom": 10.0, "centre_eV": -6.65, "lower_mark_eV": -7.7, "upper_mark_eV": -4.7}, "C 2p": {"electrons_per_atom": 2.5, "centre_eV": -5.33, "lower_mark_eV": -9.6, "upper_mark_eV": -1.3}, "O 2p": {"electrons_per_atom": 4.8, "centre_eV": -4.04, "lower_mark_eV": -8.3, "upper_mark_eV": -1.3}}, "shares_within_0.3_eV_of_the_valence_band_top_percent": {"C 2p": 61, "N 2p": 26, "O 2p": 6, "H 1s": 2, "Cd 4d": 1, "the rest": 4}, "shares_within_0.3_eV_of_the_conduction_band_bottom_percent": {"C 2p": 77, "O 2p": 18, "H 1s": 1, "the rest": 4}, "shares_of_the_highest_filled_state_percent": {"C 2p": 61, "N 2p": 25, "O 2p": 7, "H 1s": 2, "Cd 4d": 1, "the rest": 4}, "shares_of_the_lowest_empty_state_percent": {"C 2p": 74, "O 2p": 21, "H 1s": 1, "the rest": 4}}, "ground_state": {"method": "r²SCAN+rVV10", "program": "our DFT code", "energy_above_hull_meV_per_atom": 134, "magnetic_order": "none"}, "run_times": {"this_property": ["Our DFT code, r²SCAN+rVV10 single point with density of states (62 atoms, 48 k-points, 432-point k-mesh for the density of states): 3.2 min on 16 vCPUs (AMD EPYC)."]}}